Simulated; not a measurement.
{"formula": "Hg3OsF6", "space_group": "C2/m", "property": "magnetic ground state among collinear orders", "method": {"name": "r²SCAN+rVV10", "program": "dft", "known_error": "On oxides and halides that come out as metals without a U in our tests, it told rightly whether a magnet has a net moment or is an antiferromagnet in 25 of 44, and gave moments to 32 of 38 that have no magnetic order. Its competing phases and elements may have used any of our builds. Put on one zero, their energies agreed within 0.13 meV per atom in nine of ten, but about one magnetic run in fifty ended in another state."}, "notes": ["The moments are spins alone, and a site's is that within a sphere whose radius is about 0.4 of its atom's shortest bond. That holds only a third to three quarters of a 4d or 5d ion's spin.", "A label such as F1 counts that element's sites, in the structure's order.", "The values with spin–orbit coupling rest on a further run, with no atom moved and the spins started along c. All the others leave it out.", "Without a U, r²SCAN+rVV10 can turn an insulating oxide or halide with moments into a metal.", "The magnetic orders were compared without spin–orbit coupling, which is strong on Os, and can change which is lowest.", "r²SCAN+rVV10 can give a metal moments that are too large, or that the real one lacks, and can choose the wrong order."], "caution": "Some of these results are doubtful; see the notes after them.", "values": {"magnetic_order": "antiferromagnetic", "kind_of_order_is_decided_in_this_method": false, "net_moment_μB_per_formula_unit": 0.0, "site_moments_μB": {"Os": [1.4, -1.4], "F1": [0.12, -0.12], "F2": [0.12, -0.12]}, "with_spin_orbit": {"sizes_of_spin_moments_μB": {"Os": 1.36}}, "without_it_on_the_same_k_points": {"sizes_of_spin_moments_μB": {"Os": 1.4}}, "list_of_orders": [{"order": "parallel spins", "energy_meV_per_magnetic_atom": 0}, {"order": "the ground state's order (spins opposed in 2/3 of the Os–Os pairs at 5.04 Å and all at 7.34 Å)", "energy_meV_per_magnetic_atom": 0.6}, {"order": "spins opposed in 2/3 of the Os–Os pairs at 5.04 Å and none at 7.34 Å", "energy_meV_per_magnetic_atom": 1.1}, {"order": "spins opposed in none of the Os–Os pairs at 5.04 Å and all at 7.34 Å", "energy_meV_per_magnetic_atom": 1.7}]}, "structure": {"cell": {"a": 5.072, "b": 8.645, "c": 7.373, "beta": 93.36}, "sites": [["Hg", "2a", 0, 0, 0], ["Hg", "4g", 0, 0.3333, 0], ["Os", "2c", 0, 0, 0.5], ["F", "4i", 0.2887, 0, 0.3488], ["F", "8j", 0.1617, 0.1524, 0.6533]], "relaxed_in": "r²SCAN+rVV10", "starting_structure": "a calculated one from the Alexandria database"}, "ground_state": {"method": "r²SCAN+rVV10", "program": "dft", "energy_above_hull_meV_per_atom": 26}, "notes_on_the_results": {"notes": ["By their coarse meshes of k-points, the list's energies can be several meV off.", "The crystal's relaxation began in space group P-31m with 10 atoms in the primitive cell, and didn't keep that symmetry.", "The magnetic order is undecided, since the lowest states are too close to rank with confidence. One of them has a net moment of 2.9 μB per formula unit, and the values are for another. Spins are opposed in all of the Os–Os pairs at 5.01 Å and in none at 5.07 Å.", "This is the lowest state found from five collinear starts. The list's distances and energies, per Os, are from rougher runs with fewer k-points, on the structure relaxed from parallel spins. With the two compared states relaxed and with the full k-points, this state lies 2.6 meV per Os below parallel spins. The list leaves out the state without moments, which lies at +1461."]}}